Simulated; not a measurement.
{"formula": "KSr2PuBr8", "space_group": "P2/m", "property": "Bader charges", "method": {"name": "r²SCAN+U (U = 1 eV on Pu), with Bader's analysis of the density", "program": "our DFT code", "known_error": "In our tests on over 100 crystals, our DFT code's and VASP's mean charges of an element differed by 0.01 e in the median, and by about 0.3 e at most, in perchlorates, where our DFT code's match a calculation with all the electrons."}, "notes": ["Sites are numbered by element in the order of the structure's list, and are given only where an element's atoms differ by 0.05 e or more.", "A Bader charge is not an oxidation state: in a salt it's usually smaller, and in an alloy it also counts how the atoms share the space.", "Our own script averages the atoms' charges, and gives any maximum of the density on a bond between two like atoms of a non-metal or metalloid to those atoms.", "The values leave out spin–orbit coupling.", "The remaining notes are on the crystal's structure and ground state.", "With spin–orbit coupling a gap in r²SCAN+U is usually too narrow, so it needn't be nearer the real one than the gap without.", "r²SCAN+U can choose the wrong magnetic order, or give one to a crystal that really has none."], "caution": "The crystal's structure or ground state is in some doubt; see the notes after the results.", "values": {"mean_charges_e": {"K": 0.85, "Sr": 1.61, "Pu": 1.98, "Br": -0.76}, "charges_of_unlike_sites_e": {"Br1": -0.8, "Br2": -0.76, "Br3": -0.73}, "mean_basin_volumes_Å3": {"K": 21.9, "Sr": 20.3, "Pu": 21.8, "Br": 45.0}}, "structure": {"cell": {"a": 6.891, "b": 9.335, "c": 7.165, "beta": 89.94}, "sites": [["K", "1a", 0, 0, 0], ["Sr", "2l", 0.5, 0.2468, 0.5], ["Pu", "1b", 0, 0.5, 0], ["Br", "2m", 0.2638, 0, 0.3596], ["Br", "2n", 0.2526, 0.5, 0.3346], ["Br", "4o", 0.2414, 0.2793, 0.8467]], "relaxed_in": "r²SCAN+U (U = 1 eV on Pu)", "starting_structure": "a calculated one from the Alexandria database"}, "ground_state": {"method": "r²SCAN+U", "program": "our DFT code", "energy_above_hull_meV_per_atom": 44, "magnetic_order": "ferromagnetic", "kind_of_order_is_decided_in_this_method": false}, "notes_on_the_results": {"notes": ["The basins leave out 4% of the cell, where the density is under 0.001 electrons per bohr³.", "The remaining notes are on the crystal's structure and ground state.", "The ground state's moments on plutonium are the spins alone, without the orbital moments that spin–orbit coupling brings. The real moments on plutonium, and their order, may be quite different, or they may vanish.", "The magnetic order is undecided, since the lowest states are too close to rank with confidence."]}, "run_times": {"this_property": ["Our DFT code, r²SCAN+U single point with Bader charges (12 atoms, 96 k-points, spin-polarised): 68 s on 16 vCPUs (Intel Xeon)."]}}